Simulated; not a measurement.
{"formula": "Cs2NaCrH6", "space_group": "P-3m1", "property": "magnetic ground state among collinear orders", "method": {"name": "r²SCAN", "program": "dft", "known_error": "On insulators without a U in our tests, it told rightly whether a magnet has a net moment or is an antiferromagnet in 124 of 135, missed measured ordered moments by 0.4 μB on average, and gave an order to 9 of 22 that really have none. Its competing phases and elements may have used any of our builds. Put on one zero, their energies agreed within 0.13 meV per atom in nine of ten, but about one magnetic run in fifty ended in another state."}, "notes": ["The moments are spins alone, and a site's is that within a sphere whose radius is about 0.4 of its atom's shortest bond."], "caution": "Some of these results are doubtful; see the notes after them.", "structure": {"cell": {"a": 6.353, "c": 5.611}, "sites": [["Cs", "2d", "1/3", "2/3", 0.2923], ["Na", "1a", 0, 0, 0], ["Cr", "1b", 0, 0, 0.5], ["H", "6i", 0.1294, 0.8706, 0.6837]], "relaxed_in": "r²SCAN", "starting_structure": "a calculated one from the Alexandria database"}, "values": {"magnetic_order": "antiferromagnetic", "kind_of_order_is_decided_in_this_method": true, "net_moment_μB_per_formula_unit": 0.0, "site_moments_μB": {"Cr": [2.18, -2.18]}, "list_of_orders": [{"order": "the ground state's order (spins opposed in all of the Cr–Cr pairs at 5.61 Å and 2/3 at 6.35 Å)", "energy_meV_per_magnetic_atom": -0.9}, {"order": "spins opposed in all of the Cr–Cr pairs at 5.61 Å and none at 6.35 Å", "energy_meV_per_magnetic_atom": -0.5}, {"order": "spins opposed in none of the Cr–Cr pairs at 5.61 Å and 2/3 at 6.35 Å", "energy_meV_per_magnetic_atom": -0.3}, {"order": "parallel spins", "energy_meV_per_magnetic_atom": 0}]}, "ground_state": {"method": "r²SCAN", "program": "dft", "energy_above_hull_meV_per_atom": 0}, "notes_on_the_results": {"notes": ["By their coarse meshes of k-points, the list's energies can be several meV off.", "The lowest orders that were compared lie within 1 meV per magnetic atom of each other, so in this method the crystal would order only below about 10 K, if at all, unless other pairs of spins couple more strongly.", "Spins are opposed in all of the Cr–Cr pairs at 5.61 Å and in 2/3 at 6.35 Å. The spins form alternating (011) layers, 3.9 Å apart.", "This is the lowest state found from five collinear starts. The list's distances and energies, per Cr, are from rougher runs with fewer k-points, on the structure relaxed from parallel spins. With the full k-points, and relaxed only where that promised a gain, this state lies 0.9 meV per Cr below parallel spins. Relaxing this order promised next to no gain, so its structure is the one to which the parallel start relaxed. The list leaves out the state without moments, which lies at +2984.", "Without a U, the gap in r²SCAN of a compound with moments on an open d shell can be several times too narrow."]}}